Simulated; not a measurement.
{"formula": "Sr5Pb3F", "space_group": "I4/mcm", "property": "relaxed structure and formation energy", "method": {"name": "r²SCAN", "program": "our DFT code", "known_error": "On alloys and other crystals with few anions or none in our tests, it missed measured formation enthalpies by 0.05 eV per atom and volumes by 1.5% on average. Its competing phases and elements may have used one too. Put on one zero, their energies agreed within 0.13 meV per atom in nine of ten, but about one magnetic run in fifty ended in another state."}, "notes": ["A learned potential took the relaxation's first steps, and DFT finished it. No distortion of lower symmetry was looked for, except any that an order of spins or orbitals brings, so the crystal may be unstable against one.", "The hull is built from a list of measured and predicted phases of these elements, in the same method. Most of those were relaxed by a learned potential and then loosely by DFT, which in a few left the potential's cell as it was.", "Without spin–orbit coupling, which lowers free atoms of Tl, Pb, Bi and Po, the cohesive energy is too high.", "The states at the Fermi level are averaged over about 0.1 eV.", "A label such as Sr1 counts that element's sites, in the structure's order.", "The formation energy is relative to fcc Sr (ferromagnetic in r²SCAN, unlike the real metal; the moments lower it by about 8 meV per atom), fcc Pb and F₂ molecules.", "Our list of phases has no other structure of this formula, so none was compared."], "caution": "Some of these results are doubtful; see the notes after them.", "structure": {"cell": {"a": 8.686, "c": 16.122}, "sites": [["Sr", "4c", 0, 0, 0], ["Sr", "16l", 0.1594, 0.6594, 0.1524], ["Pb", "4a", 0, 0, 0.25], ["Pb", "8h", 0.374, 0.874, 0], ["F", "4b", 0, 0.5, 0.25]], "relaxed_in": "r²SCAN", "before_relaxation": {"source": "a calculated one from the Materials Project", "space_group": "I4/mcm", "cell": {"a": 8.698, "c": 16.099}, "sites": [["Sr", "4c", 0, 0, 0], ["Sr", "16l", 0.1594, 0.6594, 0.1522], ["Pb", "4a", 0, 0, 0.25], ["Pb", "8h", 0.3738, 0.8738, 0], ["F", "4b", 0, 0.5, 0.25]]}}, "values": {"formation_energy_eV_per_atom": -1.315, "energy_above_hull_meV_per_atom": 0, "cohesive_energy_eV_per_atom": 3.35, "band_gap_eV": 0.0, "states_at_fermi_level_per_eV_per_atom": 0.45, "unenhanced_sommerfeld_coefficient_mJ_per_K2_per_mol_of_atoms": 1.07, "density_g_per_cm3": 5.89, "volume_Å3_per_atom": 33.79, "magnetic_order": "ferromagnetic", "kind_of_order_is_decided_in_this_method": false, "net_moment_μB_per_formula_unit": 0.87, "formation_energy_with_spin_orbit_eV_per_atom": -1.344, "band_gap_with_spin_orbit_eV": 0.0, "states_at_fermi_level_with_spin_orbit_per_eV_per_atom": 0.6, "dimensions_of_bonding": 3, "is_polar": false, "nearest_neighbours_Å": {"Sr–F": 2.51, "Pb–Pb": 3.1, "Sr–Pb": 3.43}, "neighbours": {"Sr1": "6 Pb (4 at 3.43 and 2 at 4.03 Å) and 8 Sr at 4.09 Å", "Sr2": "1 F at 2.51 Å, 5 Pb (2 at 3.50, 1 at 3.60 and 2 at 3.63 Å) and 6 Sr at 3.85 to 4.19 Å", "Pb1": "10 Sr (8 at 3.63 and 2 at 4.03 Å)", "Pb2": "1 Pb at 3.10 Å and 8 Sr (2 at 3.43, 4 at 3.50 and 2 at 3.60 Å)", "F": "4 Sr at 2.51 Å [FSr₄ tetrahedron, angles 102 to 113°]"}, "lowest_mixture_of_other_formulas": [{"formula": "Sr2Pb", "space_group": "Pnma", "share_of_atoms": 0.5, "formation_energy_eV_per_atom": -0.718, "structure_is_from": "the Materials Project"}, {"formula": "SrPb", "space_group": "Cmcm", "share_of_atoms": 0.333, "formation_energy_eV_per_atom": -0.723, "structure_is_from": "the Materials Project"}, {"formula": "SrF2", "space_group": "Fm-3m", "share_of_atoms": 0.167, "formation_energy_eV_per_atom": -4.24, "structure_is_from": "the Materials Project"}], "energy_above_that_mixture_meV_per_atom": -9}, "notes_on_the_results": {"notes": ["The values with spin–orbit coupling rest on a further run, with no atom moved and the spins started along c. All the others leave it out. In our tests on six compounds, our DFT code and VASP differed by 0.01 eV per atom on average in the coupling's effect on the formation energy. The coupling's change in the states at the Fermi level is so large that it may come from a sharp peak in the density of states, and is then unreliable. The coupling's change in the states at the Fermi level is only rough, above all near a band's edge, since its tetrahedra aren't corrected for the bands' curvature.", "A first run with spin–orbit coupling lost most or all of the spin moments, or their order. So the values with the coupling are from a repeat by direct minimisation, which ended with a slightly lower free energy. The two states lie too close for this k-mesh and smearing to rank, so the coupling may yet remove the moments. The first runs, with the coupling and without it, were on our DFT code, and the repeats on 0.2.0.", "The relaxed crystal is itself among the listed phases, one from the Materials Project, and the Materials Project or the COD lists a sample in its space group.", "The magnetic order is undecided, since a rougher run with opposed spins, which are slight within the atomic spheres, ended near or below parallel spins and wasn't followed up. DFT often gives a metal weak moments that the real one lacks, so this one's may not be real."]}, "run_times": {"relaxation_and_ground_state": ["Our DFT code, r²SCAN single point, 2 runs (18 atoms): 17 s (75 k-points, light settings) and 30 s (16 k-points, spin-polarised) on 4 vCPUs (AMD EPYC).", "Our DFT code, r²SCAN single point, 9 runs: from 12 s (18 atoms, 144 k-points) to 43 s (18 atoms, 75 k-points, spin-polarised, light settings) on 16 vCPUs (AMD EPYC), summing to 3.1 min.", "Our DFT code, r²SCAN relaxation, 2 runs (18 atoms, 75 k-points, 5 steps): 13 s and 22 s (spin-polarised) on 16 vCPUs (AMD EPYC).", "Our DFT code, r²SCAN single point (18 atoms, 75 k-points, spin-polarised, light settings): 2.2 min on 16 vCPUs (AMD EPYC).", "Our DFT code, r²SCAN single point with band energies, 3 runs (18 atoms, 147 k-points, spin-polarised): from 28 s (bands at 17 k-points) to 36 s (bands at 61 k-points) on 16 vCPUs (AMD EPYC), summing to 99 s.", "Our DFT code, r²SCAN single point with density of states (18 atoms, 32 k-points, 256-point k-mesh for the density of states, spin-polarised): 27 s on 16 vCPUs (AMD EPYC).", "Our DFT code, r²SCAN+SOC single point with density of states, 2 runs (18 atoms, 32 k-points, 256-point k-mesh for the density of states): 5.0 to 9.7 min each on 16 vCPUs.", "Our DFT code, r²SCAN+SOC single point with density of states (18 atoms, 32 k-points, 256-point k-mesh for the density of states): 29 min on 4 vCPUs (Intel Xeon).", "Together these used 8.0 vCPU-hours."]}}